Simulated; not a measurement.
{"formula": "CePdAl3", "space_group": "I4mm", "property": "electron–phonon coupling and superconductivity", "method": {"name": "An attempt at harmonic phonons and their coupling to the electrons by linear response in r²SCAN, without spin–orbit coupling, and then at the isotropic Eliashberg equations, with an assumed μ* of 0.13, the conventional value (arXiv:cond-mat/9604124), which we take at the phonons' root mean square energy", "program": "dft", "known_error": "In our tests on 39 superconductors it gave 0.3 to 5.5 times the measured transition temperature, and typically 1.3 times, on 20 its λ was typically 1.5 times the value inferred from experiment, and a few metals that hardly superconduct, or don't, got transitions of up to 12 K, but no crystal in those tests has f electrons among its bands."}, "notes": ["r²SCAN treats the f electrons of Ce as ordinary band electrons, which is wrong where they are nearly localised. Their repulsion, which is left out, makes them heavier, and can break pairs or bind them without phonons, so the real heat capacity and transition may be quite different. Spin–orbit coupling is left out, which may matter with Ce.", "The remaining notes are on the crystal's structure and ground state.", "r²SCAN leaves the 4f electron of trivalent Ce at the Fermi level, which can make an insulator a metal. A partly filled 4f shell has several states in r²SCAN, and a calculation can end in one that is up to 0.1 eV per atom above the lowest.", "r²SCAN can give a metal moments that are too large, or that the real one lacks, and can choose the wrong order."], "caution": "Some of these results are doubtful; see the notes after them.", "values": {"electron_phonon_coupling_lambda": null, "superconducting_temperature_K": null}, "structure": {"cell": {"a": 4.311, "c": 10.708}, "sites": [["Ce", "2a", 0, 0, 0], ["Pd", "2a", 0, 0, 0.3574], ["Al", "2a", 0, 0, 0.5865], ["Al", "4b", 0, 0.5, 0.2415]], "relaxed_in": "r²SCAN", "starting_structure": "a calculated one from the Open Quantum Materials Database"}, "ground_state": {"method": "r²SCAN", "program": "dft", "energy_above_hull_meV_per_atom": 0, "magnetic_order": "antiferromagnetic", "kind_of_order_is_decided_in_this_method": false}, "notes_on_the_results": {"notes": ["No value is given. The ground state has moments, which a run in PBEsol didn't keep, and this calculation is of the crystal without them.", "The run's numbers follow all the same. They may be far off.", "The DFT code relaxed the crystal again in r²SCAN, where its volume is 2.1% smaller. Linear response gave its harmonic phonons and their coupling to the electrons, on a mesh that stands for a supercell 12 Å wide. The electrons' smearing of 0.4 eV, with which the phonons were calculated, can hide a weak charge-density wave. For the sums over the Fermi surface, the phonons and their coupling were interpolated onto a much denser mesh.", "Coupling: λ = 0.15, with 0.82 states per eV per atom at r²SCAN's Fermi level. The phonons that couple have a logarithmic mean of 14.9 meV and a root mean square of 20.6 meV, so λ⟨ω²⟩ = 62 meV². That product goes inversely as the mass of the atoms that move, so it weighs light atoms most, and compares the strength of scattering only between crystals of like masses. The highest phonon is 44.3 meV.", "Phonons under 13.1 meV give half of λ. By wavevector, the 36% of the zone that couples most strongly gives half. The three lowest of the 15 branches give 39%. By the atoms that move, Ce gives 0.05, Pd gives 0.04 and Al gives 0.06.", "Transition: the isotropic Eliashberg equations give none down to 0.1 K with an assumed repulsion of μ* = 0.13, or even 0.10.", "The coupling makes the electrons 1 + λ = 1.15 times as heavy, and with that their heat capacity over the temperature is γ = 11.07 mJ/(mol K²) per formula unit. The bands alone give a plasma energy of E = 2.1 eV and a Fermi speed of v = 0.20 × 10⁶ m/s, in the mean over directions. With no isotropic transition, no gap, penetration depth or coherence length is given.", "With an eighth of the points on the mesh for the Fermi surface, λ comes out 2% higher. The full mesh's density of states is within 3% of the converged one. The phonons' own mesh wasn't refined. At q = (0.5, 0, 0.5) in the reciprocal axes of the cell that is given, where a distortion would double the primitive cell, the phonons are merely interpolated, so an instability there could be missed.", "The remaining notes are on the crystal's structure and ground state.", "The magnetic order is undecided, since the lowest states are too close to rank with confidence."]}, "run_times": {"this_property": ["r²SCAN single point, 2 runs (5 atoms): 5 s (128 k-points) and 8 s (864 k-points) on 4 vCPUs (Intel Xeon).", "r²SCAN relaxation (5 atoms, 400 k-points, 5 steps): 11 s on 4 vCPUs (Intel Xeon).", "r²SCAN DFPT electron–phonon coupling with its ground state, Boltzmann resistivity and Eliashberg equations (5 atoms, 432 k-points, 16-point q-mesh, 8,192-point fine k- and q-mesh): 1.7 h on 16 vCPUs (Intel Xeon).", "Together these used 28 vCPU-hours."]}}